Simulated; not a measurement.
{"property": "migration barrier of a dopant or an impurity", "host": "HfSiO4", "host_structure": "zircon-type", "guest": "Ag", "defect": "interstitial Ag", "charge": 0, "unpaired_electrons": 1, "choice_of_charge": "A rough first look in r²SCAN tried the charges +2, +1 and 0. This one was taken as the lowest of those over part of the gap. It needn't be the stable one at a given Fermi level.", "definition": "The highest point of the lowest path that was found on which the guest can travel without end in at least one direction, counted from the defect's lowest form (a form is a relaxed local minimum), at a fixed charge and spin. As for diffusion in equilibrium, the path needn't pass through that form, though a guest that starts there has to get out of it first. The guest may take a host atom's site while that atom stays beside it (within 3.3 Å for the lowest form, unless the path has a lower one, and about 4.7 Å on the way, or 0.3 Å more in the larger cell). It leaves out the energy to form the defect, and any trapping at others.", "method": "Plane-wave PAW DFT in our DFT code, on the host's r²SCAN lattice, with the supercell fixed and all atoms free. Forms were relaxed from many starts and joined by climbing-image elastic bands, in r²SCAN at 420 eV, in 96 sites with one mean-value k-point. The search then went on from its low forms and hops in 324 sites with the Γ point. In all it took 81 relaxations and 65 bands in r²SCAN. r²SCAN's barrier is from single points on the deciding structures, at 520 eV with one mean-value k-point. HSE06's adds to each of those the change from r²SCAN to HSE06 in the 96-site cell, where both relaxed the forms and the bands. HSE06 had no search of its own. The number of unpaired electrons was held, and a path on which it changes could be lower. There is no zero-point, thermal, spin–orbit or added dispersion term.", "known_errors": "Against measured barriers of interstitials, r²SCAN missed 13 in covalent semiconductors, mostly silicon, by 0.11 eV on average (at worst 0.75 too low); 5 of H, Li and He in TiO₂, SnO₂ and In₂O₃ by 0.42 eV on average (at worst 1.15 too low); and 10 loosely measured ones, most in nitrides, by 0.43 eV on average (at worst 1.15 too low). HSE06 did about as well. None was of a halogen or in HfO₂, ZrO₂ or Al₂O₃, and a measured barrier can include trapping or be along a harder direction. The search can miss a lower form or path. A second one, with other random starts and twice the effort, moved 3 of 97 barriers by over 0.1 eV. VASP, on the same structures, came within 0.02 eV of 18 r²SCAN barriers of closed-shell defects in hosts with a gap, on average, and 0.11 at worst.", "migration_barrier_eV": {"r2SCAN": 0.08, "HSE06": 0.08}, "r2SCAN_barrier_is_for_travel": "along [0 0 1]", "directions": {"about": "These are r²SCAN's as relaxed, and those by extent count from form A. Directions and planes are in the conventional cell, and stand for their equivalents, which together may span more dimensions than one path does. All but the lowest had a lighter search, and so are upper bounds.", "r2SCAN_barriers_by_extent_of_travel_eV": {"along [0 0 1]": 0.08}}, "path": {"about": "Structures and energies here are r²SCAN's as relaxed, before the final single points, and energies count from form A. A letter stands for all of a form's copies by symmetry, and a hop may be taken either way. Up to five of the lowest forms are listed, with those on the path. Other atoms than those named may lie well off their sites.", "forms": {"A": {"r2SCAN_energy_eV": 0.0, "is": "Ag between the sites. Nearest to the guest are 5 O at 2.18 to 2.53 Å, 1 Si at 2.53 Å and 2 Hf at 2.61 to 2.64 Å."}, "B": {"r2SCAN_energy_eV": 0.78, "is": "Ag between the sites. Nearest to the guest are 4 O at 2.07 to 2.29 Å."}, "C": {"r2SCAN_energy_eV": 3.51, "is": "Ag between the sites, with a displaced Si atom 2.8 Å from it. Nearest to the guest are 5 O at 2.06 to 2.41 Å and 1 Si at 2.54 Å."}}, "hops": [{"hop": 1, "between": ["A", "A"], "largest_moves": "Ag by 0.8 Å", "r2SCAN_energies_along_it_eV": [0.0, 0.02, 0.08, 0.02, 0.0], "is_the_highest": true, "its_moments_or_occupations_change_on_the_way": true}, {"hop": 2, "between": ["A", "A"], "largest_moves": "Ag by 0.7 Å", "r2SCAN_energies_along_it_eV": [0.0, 0.0, 0.0, 0.0, 0.0]}], "a_sequence_of_hops_that_repeats": [1, 2], "at_the_highest_saddle": "Nearest to the guest are 4 O at 2.23 to 2.28 Å, 1 Si at 2.50 Å, 1 Hf at 2.60 Å and 2 O at 2.70 Å."}, "r2SCAN_as_relaxed_by_sites_in_the_supercell_eV": {"96": 0.06, "324": 0.08, "96, for the larger cell's form and saddle": 0.06}, "structures": {"about": "The cells are the host's r²SCAN ones. The atoms are those within 4.5 Å of the guest, in Å from it, as r²SCAN relaxed them. The saddle needn't lie beside the lowest form.", "space_group": "I4_1/amd (141)", "conventional_cell_ang": [[6.582, 0.0, 0.0], [0.0, 6.582, 0.0], [0.0, 0.0, 5.971]], "supercell_ang": [[-9.872, 9.872, 8.957], [9.872, -9.872, 8.957], [9.872, 9.872, -8.957]], "lowest_form": ["Ag 0.00 0.00 0.00", "O -0.64 -1.96 0.69", "O -0.53 2.13 0.02", "O 2.12 -0.29 -0.96", "O -1.81 -0.40 -1.46", "O 1.92 0.55 1.55", "Si -1.83 -1.70 -0.42", "Hf 1.79 1.85 -0.42", "Hf 1.78 -1.61 1.11", "O -1.65 0.56 2.11", "Si -1.73 1.85 1.10", "O 0.43 1.74 -2.29", "Si 1.74 -1.53 -1.91", "Hf -1.69 1.81 -1.91", "O 0.44 -1.49 -2.91", "O 1.67 -2.73 -0.81", "O 0.44 -1.51 2.95", "O -2.91 1.76 0.00", "O -2.99 -1.57 0.68", "Hf -1.68 -1.58 2.58", "Si 1.71 1.77 2.58", "O -1.79 -2.82 -1.56", "O 1.69 2.99 1.50", "O 0.45 1.75 3.61", "Hf -1.65 -1.55 -3.40", "O -1.75 3.00 2.22", "Si 1.64 1.77 -3.38", "O -1.64 0.54 -3.78", "O 2.89 1.87 -2.35", "O 3.80 -1.57 0.71", "O 3.81 1.80 -0.02", "O 1.64 -3.65 1.50", "O 1.64 3.89 -0.82", "O 2.88 -1.57 3.03"], "highest_saddle": ["Ag 0.00 0.00 0.00", "O -1.88 -0.51 1.08", "O -0.51 -1.88 -1.08", "O -0.39 2.19 -0.50", "O 2.19 -0.39 0.50", "Si -1.76 -1.77 0.00", "Hf 1.84 1.83 0.00", "O 0.50 1.82 1.93", "O 1.82 0.50 -1.93", "Hf -1.61 1.80 1.50", "Hf 1.80 -1.61 -1.50", "Si -1.60 1.81 -1.51", "Si 1.81 -1.60 1.51", "O -1.54 0.51 -2.51", "O 0.51 -1.54 2.51", "O -2.79 1.72 -0.41", "O 1.72 -2.80 0.41", "O -2.90 -1.67 -1.13", "O -1.67 -2.90 1.13", "O -1.56 0.50 3.36", "O 0.50 -1.56 -3.36", "Hf -1.60 -1.60 2.99", "Hf -1.60 -1.60 -2.99", "Si 1.72 1.75 2.99", "Si 1.75 1.72 -2.99", "O 1.81 2.96 -1.93", "O 2.96 1.81 1.93", "O 1.73 3.87 0.40", "O 3.87 1.73 -0.40", "O -1.69 2.95 -2.65", "O 2.95 -1.70 2.65", "O -1.64 3.84 1.12", "O 3.84 -1.64 -1.12", "O 0.51 1.73 -4.03", "O 1.74 0.51 4.03", "O -3.66 1.72 1.91", "O 1.72 -3.67 -1.91"]}, "warnings_in_any_run_including_those_set_aside": {"cutoff_below_recommended": "The cutoff of 420 eV is below the recommended 500 eV.", "lost_moment": "An atom or the cell lost its initial magnetic moment.", "changed_spin": "The magnetic moment of an atom or the cell changed by 0.1 Bohr magnetons between two SCF runs.", "changed_orbitals": "An atom's p, d or f electrons moved to other orbitals or atoms between two SCF runs.", "neb_electronic_states": "The barrier may be based on energies from two different electronic states.", "neb_end_point": "The first end point is at least 0.740 eV higher than another geometry on the same side of the energy maximum, so the barrier from this end point is underestimated."}, "run_times": ["a first look at one charge, with several r²SCAN relaxations side by side, in our DFT code (97 atoms): 562 s on 16 vCPUs (AMD EPYC).", "a stretch of the search, which is many r²SCAN relaxations and elastic bands, in our DFT code, 4 runs (97 atoms): 1,059 to 6,629 s each on 16 vCPUs (AMD EPYC).", "r²SCAN single point, in our DFT code, 2 runs (97 atoms): 20 to 24 s each on 16 vCPUs (AMD EPYC).", "a stretch of the search, which is many r²SCAN relaxations and elastic bands, in our DFT code (325 atoms): 5,163 s on 32 vCPUs (AMD EPYC).", "r²SCAN single point, at the higher cutoff and on the finer mesh, in our DFT code, 3 runs (325 atoms): 288 to 340 s each on 16 vCPUs (AMD EPYC).", "relaxations in r²SCAN and then in HSE06, in our DFT code (97 atoms): 233 s on 16 vCPUs (AMD EPYC).", "elastic bands in r²SCAN and then in HSE06, with their ends' relaxations, in our DFT code, 2 runs (97 atoms): 1,044 to 1,164 s each on 16 vCPUs (AMD EPYC).", "HSE06 single point, in our DFT code (97 atoms): 184 s on 16 vCPUs (AMD EPYC)."]}